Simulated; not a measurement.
{"material": "amorphous Si₈₀Ba₂₀ oxynitride with 68% N", "family": "silicate glasses and oxynitrides", "design": {"base": "Si", "second": "Ba", "second_percent": 20, "third": null, "third_percent": 0, "fourth": null, "fourth_percent": 0, "nitrogen": 68}, "nominal_atomic_percent": {"Ba": 8.54, "N": 38.98, "O": 18.34, "Si": 34.14}, "method": "One cell of this glass, which learned potentials quenched from the melt and DFT then relaxed. One cell's values scatter about the glass's. Springs kept the hot anions from pairing. So fast a quench leaves more disorder than a real glass has, and the composition may really crystallise or unmix. VASP then calculated the cells in r²SCAN+rVV10 at one k-point, without spin. A cell counts as relaxed if no force is over 0.15 eV/Å. A learned potential proposes how the ions follow a strain or a field, and directions in which it slides are pinned. That can leave one cell's modulus a fifth too high. The moduli are Voigt's averages, an upper bound. Neighbours are counted within 1.32 times the cation's usual distance to its three nearest anions, and their means are over the cations. The mean bond length averages each kind of bond's median. The formation energy is from the elements' crystals and molecules, whose runs had their own cutoff and k-meshes, with no correction. The electrons' responses are plain r²SCAN's. The spectrum is of independent electrons on a finer mesh, with the empty bands raised by HSE06's shift. Tauc's line is fitted where α is 30,000 to 200,000 per cm, and no gap is given where it ends well below the cells' lowest transitions. The index is at 633 nm, from ε∞ in a finite field, with that spectrum's dispersion.", "check_against_measurements": {"summary": "Against measurements on dense films and bulk glasses of oxides and oxynitrides, this method's mean error, and its root-mean-square error in a change, were: density 1% low and 5% (45 cases); Young's modulus 18% low and 21% (29 cases); index 1% high and 3% (34 cases); dielectric constant κ 3% low and 37% (76 cases); Tauc gap 13% low and 23% (31 cases, and 1 with no value). Over amorphous materials of all sorts, they were 1% high and 2% for 50 bond lengths, and 1% high and 13% for 53 coordination numbers. No formation energy or thermal conductivity was compared.", "properties": {"density": {"bar": "met", "least_change_taken_as_resolved": "12%"}, "Young's modulus": {"bar": "missed, with an error in a change of 21% (23% among films), against a bar of 11% and 64% for predicting no change", "least_change_taken_as_resolved": "26%"}, "refractive index": {"bar": "missed, with an error in a change of 4.1% among films, against a bar of 3.5% and 19% for predicting no change", "least_change_taken_as_resolved": "7%"}, "dielectric constant κ": {"bar": "missed, with an error in a change of 37% (45% among films), against a bar of 15% and 90% for predicting no change", "least_change_taken_as_resolved": "45%"}, "Tauc gap": {"bar": "missed, with an error in a change of 23%, against a bar of 9% and 39% for predicting no change", "least_change_taken_as_resolved": "26%"}, "mean bond length": {"bar": "missed, with an error in a change of 2.7% among films, against a bar of 2% and 22% for predicting no change", "least_change_taken_as_resolved": "4%"}, "mean coordination number": {"bar": "missed, with an error in a change of 13% (15% among films), against a bar of 10% and 69% for predicting no change", "least_change_taken_as_resolved": "17%"}}}, "atoms_in_the_cell": {"Ba": 9, "N": 40, "O": 19, "Si": 35}, "density_g_per_cm3": 3.6, "youngs_modulus_gpa": 131.513, "mean_coordination": 4.773, "mean_bond_length_angstrom": 2.113, "formation_energy_ev_per_atom": -1.712, "bulk_modulus_gpa": 98.347, "shear_modulus_gpa": 51.488, "failures": [], "structure_from_the_learned_potential": {"cubic_cell_side_angstrom": 11.252, "positions_angstrom": {"Ba": [[8.586, 0.033, 6.956], [4.672, 4.087, 7.766], [7.244, 7.161, 6.381], [2.943, 6.589, 0.968], [10.958, 4.013, 1.462], [1.512, 9.518, 4.882], [3.029, 2.05, 3.107], [8.579, 4.391, 8.738], [11.013, 10.571, 1.282]], "N": [[0.323, 7.993, 0.454], [4.955, 0.939, 7.89], [5.536, 9.379, 7.317], [5.0, 5.962, 2.902], [3.241, 8.033, 7.321], [9.684, 3.812, 6.242], [7.148, 10.799, 9.276], [3.61, 1.693, 10.338], [7.003, 0.722, 3.077], [5.004, 3.618, 1.041], [0.113, 5.305, 4.594], [9.516, 6.301, 1.599], [4.087, 10.288, 9.25], [6.765, 1.628, 0.35], [4.698, 0.679, 1.506], [3.589, 4.873, 10.226], [0.944, 5.662, 10.596], [8.971, 8.462, 8.109], [0.656, 1.005, 5.967], [4.613, 5.76, 5.757], [7.166, 10.205, 0.897], [4.745, 8.214, 4.69], [9.539, 0.624, 4.244], [5.361, 3.65, 3.813], [9.537, 2.93, 10.599], [7.036, 4.366, 6.008], [2.745, 4.791, 3.809], [8.824, 5.946, 4.327], [11.066, 7.856, 3.349], [4.599, 11.046, 5.078], [10.48, 0.958, 8.484], [2.002, 6.729, 5.799], [7.226, 7.931, 10.739], [3.518, 2.251, 5.905], [2.087, 0.887, 7.965], [1.35, 3.709, 6.153], [0.505, 7.6, 8.477], [7.224, 7.643, 2.593], [9.207, 0.54, 11.039], [6.294, 1.584, 5.58]], "O": [[9.702, 6.817, 10.032], [5.163, 8.46, 1.701], [1.981, 2.931, 0.939], [10.426, 7.686, 5.97], [6.101, 3.745, 9.812], [7.356, 4.857, 2.214], [8.037, 3.027, 4.127], [9.255, 9.409, 10.606], [2.195, 5.517, 8.158], [6.691, 6.287, 8.676], [8.977, 2.142, 1.898], [1.534, 3.272, 9.506], [11.19, 2.74, 4.056], [0.641, 1.23, 10.786], [5.682, 5.972, 11.246], [0.008, 9.942, 7.158], [0.894, 0.313, 3.403], [4.693, 7.743, 9.587], [6.838, 10.037, 5.043]], "Si": [[8.721, 8.114, 9.772], [6.785, 8.554, 1.094], [1.987, 2.276, 10.743], [10.464, 6.748, 4.548], [5.779, 4.463, 2.321], [2.038, 4.831, 9.666], [11.081, 3.789, 5.378], [5.695, 10.747, 8.547], [3.522, 0.659, 8.927], [1.751, 5.152, 5.082], [8.443, 1.998, 0.296], [8.503, 1.549, 3.349], [6.344, 0.36, 1.505], [5.319, 9.576, 5.612], [0.092, 7.028, 10.235], [1.841, 6.973, 7.556], [5.081, 4.487, 10.794], [3.727, 7.145, 5.837], [4.979, 1.927, 0.388], [10.535, 8.406, 7.506], [5.526, 7.557, 3.071], [4.262, 8.805, 8.427], [0.463, 0.325, 7.581], [8.063, 10.591, 10.66], [8.235, 6.203, 2.647], [6.238, 0.252, 4.481], [10.716, 7.403, 1.769], [6.523, 3.168, 4.954], [10.354, 1.47, 10.06], [8.532, 4.425, 5.236], [4.701, 1.16, 6.221], [6.073, 6.942, 9.987], [11.133, 1.112, 4.403], [1.967, 2.103, 6.495], [4.333, 5.035, 4.255]]}}, "structure_relaxed_by_dft": {"cubic_cell_side_angstrom": 11.246, "positions_angstrom": {"Ba": [[8.585, 11.237, 6.957], [4.684, 4.091, 7.766], [7.237, 7.147, 6.362], [2.974, 6.57, 0.965], [10.957, 4.0, 1.491], [1.468, 9.505, 4.874], [3.023, 2.064, 3.115], [8.593, 4.437, 8.773], [11.027, 10.56, 1.248]], "N": [[0.328, 7.988, 0.447], [4.947, 0.943, 7.897], [5.523, 9.376, 7.317], [5.012, 5.959, 2.899], [3.246, 8.014, 7.329], [9.68, 3.833, 6.259], [7.145, 10.786, 9.267], [3.61, 1.684, 10.348], [7.0, 0.72, 3.087], [4.992, 3.613, 1.042], [0.112, 5.311, 4.573], [9.515, 6.288, 1.579], [4.062, 10.282, 9.255], [6.764, 1.631, 0.37], [4.696, 0.666, 1.514], [3.6, 4.875, 10.201], [0.943, 5.65, 10.586], [8.958, 8.442, 8.093], [0.661, 1.013, 5.963], [4.611, 5.75, 5.744], [7.171, 10.198, 0.893], [4.739, 8.202, 4.685], [9.519, 0.616, 4.294], [5.36, 3.646, 3.806], [9.533, 2.941, 10.613], [7.021, 4.362, 6.006], [2.746, 4.799, 3.783], [8.817, 5.937, 4.321], [11.044, 7.86, 3.339], [4.587, 11.042, 5.081], [10.462, 0.976, 8.471], [2.01, 6.725, 5.786], [7.231, 7.916, 10.734], [3.522, 2.265, 5.912], [2.088, 0.904, 7.961], [1.351, 3.72, 6.133], [0.504, 7.587, 8.464], [7.229, 7.634, 2.584], [9.204, 0.544, 11.024], [6.293, 1.581, 5.587]], "O": [[9.702, 6.805, 10.018], [5.162, 8.463, 1.692], [1.977, 2.944, 0.942], [10.441, 7.697, 5.953], [6.12, 3.742, 9.817], [7.36, 4.849, 2.198], [8.036, 3.023, 4.129], [9.26, 9.401, 10.588], [2.189, 5.506, 8.141], [6.665, 6.286, 8.663], [8.993, 2.115, 1.912], [1.547, 3.27, 9.49], [11.162, 2.741, 4.06], [0.64, 1.241, 10.774], [5.669, 5.968, 0.003], [0.005, 9.942, 7.169], [0.87, 0.317, 3.39], [4.688, 7.753, 9.605], [6.83, 10.014, 5.043]], "Si": [[8.716, 8.104, 9.761], [6.794, 8.55, 1.092], [1.992, 2.281, 10.738], [10.449, 6.747, 4.532], [5.782, 4.458, 2.315], [2.044, 4.831, 9.653], [11.067, 3.804, 5.379], [5.685, 10.743, 8.549], [3.515, 0.662, 8.929], [1.749, 5.151, 5.059], [8.443, 1.997, 0.306], [8.503, 1.537, 3.366], [6.349, 0.354, 1.512], [5.298, 9.568, 5.612], [0.1, 7.022, 10.224], [1.842, 6.963, 7.54], [5.083, 4.479, 10.792], [3.729, 7.138, 5.835], [4.973, 1.918, 0.397], [10.529, 8.396, 7.5], [5.533, 7.556, 3.065], [4.255, 8.801, 8.433], [0.464, 0.342, 7.579], [8.065, 10.585, 10.651], [8.237, 6.196, 2.64], [6.231, 0.249, 4.488], [10.712, 7.393, 1.756], [6.514, 3.16, 4.951], [10.345, 1.485, 10.049], [8.521, 4.422, 5.244], [4.695, 1.161, 6.226], [6.064, 6.941, 9.989], [11.115, 1.114, 4.41], [1.969, 2.12, 6.494], [4.334, 5.036, 4.243]]}}, "run_times": ["melt and quench on the learned potential PET-MAD-S 1.6 (with VASP's single points, to correct its pressure), 6 runs (101 to 103 atoms): 7,009 to 13,855 s each on 4 vCPUs (AMD EPYC).", "r²SCAN+rVV10 relaxation in VASP, 6 runs (101 to 103 atoms): 303 to 1,878 s each on 16 vCPUs (AMD EPYC, Intel Xeon).", "r²SCAN response to a field in VASP, 4 runs (101 to 103 atoms): 1,448 to 1,922 s each on 16 vCPUs (AMD EPYC).", "r²SCAN+rVV10 force constants in VASP, 4 runs (101 to 103 atoms): 440 to 975 s each on 16 vCPUs (AMD EPYC, Intel Xeon).", "r²SCAN+rVV10 elastic constants in VASP, 6 runs (101 to 103 atoms): 697 to 2,012 s each on 16 vCPUs (AMD EPYC, Intel Xeon).", "HSE06 levels in VASP, 4 runs (101 to 103 atoms): 208 to 264 s each on 16 vCPUs (AMD EPYC, Intel Xeon).", "r²SCAN optical spectrum in VASP, 4 runs (101 to 103 atoms): 630 to 1,021 s each on 16 vCPUs (AMD EPYC)."]}